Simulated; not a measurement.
{"formula": "TlPbUBr6", "space_group": "P-31c", "property": "orbital make-up of the electronic states", "method": {"name": "r²SCAN+U (U = 1 eV on uranium), with Löwdin's projections of the states", "program": "dft", "known_error": "We haven't tested it with a U on an f shell, and without a U another choice of orbitals often changes a share by 10 to 60% of itself, and typically moves a centre by 0.1 eV, or by 0.3 for an early metal's d and 0.7 for a metal's p."}, "notes": ["The DFT code projects the states on free atoms' orbitals, made orthogonal by Löwdin's method, and our own script averages over energy, so counts and shares are approximate.", "A shell's centre is the mean energy of the middle 80% of its filled states, over all its element's atoms, and its marks are the means around their 10% and 90% points. Its count includes its share of the bonds, so a formally empty shell has one too.", "Energies are from the valence-band top, and states are counted down to −12 eV, or −17 for Tl 6s, Tl 6p, Pb 6s, Pb 6p, U 6d and Br 4p. A shell may have gaps between its marks, so its centre is a mean and needn't be a level. Weight in a distant band can pull a mark far out, and the centre too.", "The U lowers the filled states of the shell that it acts on and raises the empty ones, so these figures depend on its size.", "In reality the 5f states of U are much changed by spin–orbit coupling and by correlation, which are left out, so their figures are only a rough guide.", "The shares of the highest filled and the lowest empty state are means over any states that are degenerate with them. Those within 0.3 eV can differ, since a flatter band nearby can outweigh that state.", "The rest of the states lies in shells that aren't named, such as most elements' outer s, or in no orbital, as between the atoms. Most metals' empty p shells aren't projected on, so their neighbours' counts and shares take in part of that weight.", "The d shell of U is wide enough to take in part of the neighbours' states, so its weight in the filled states can be too high.", "These states are calculated without spin–orbit coupling, which would split Br 4p, Pb 6p and Tl 6p.", "The remaining notes are on the crystal's structure and ground state.", "The ground state's moments on uranium are the spins alone, without the orbital moments that spin–orbit coupling brings. The real moments on uranium, and their order, may be quite different, or they may vanish.", "In our tests on UO₂, CeO₂ and CeF₃, the gap in r²SCAN+U was about 1 to 3 eV too narrow (against the measured gaps in Chen and Kaltsoyannis, J. Phys. Chem. C 126, 11426, 2022; Lukens et al., Chemical Science, 2023; and Itoh et al., Journal of Luminescence, 2009).", "With spin–orbit coupling a gap in r²SCAN+U is usually too narrow, so it needn't be nearer the real one than the gap without.", "r²SCAN+U can choose the wrong magnetic order, or give one to a crystal that really has none."], "caution": "The crystal's structure or ground state is in some doubt; see the notes after the results.", "values": {"filled_shells": {"Tl 6s": {"electrons_per_atom": 2.0, "centre_eV": -5.16, "lower_mark_eV": -6.0, "upper_mark_eV": -2.3}, "Tl 6p": {"electrons_per_atom": 0.7, "centre_eV": null, "lower_mark_eV": null, "upper_mark_eV": -3.0}, "Pb 6s": {"electrons_per_atom": 2.0, "centre_eV": -8.09, "lower_mark_eV": -9.1, "upper_mark_eV": -2.3}, "Pb 6p": {"electrons_per_atom": 1.3, "centre_eV": null, "lower_mark_eV": null, "upper_mark_eV": -3.5}, "U 6d": {"electrons_per_atom": 1.7, "centre_eV": null, "lower_mark_eV": null, "upper_mark_eV": -2.9}, "U 5f": {"electrons_per_atom": 3.2, "centre_eV": -0.13, "lower_mark_eV": -1.8, "upper_mark_eV": 0.0}, "Br 4p": {"electrons_per_atom": 5.4, "centre_eV": -3.33, "lower_mark_eV": -4.4, "upper_mark_eV": -2.5}}, "shares_within_0.3_eV_of_the_valence_band_top_percent": {"U 5f": 95, "Br 4p": 4}, "shares_within_0.3_eV_of_the_conduction_band_bottom_percent": {"Pb 6p": 34, "Tl 6p": 23, "U 5f": 18, "U 6d": 9, "Br 4p": 8, "the rest": 9}, "shares_of_the_highest_filled_state_percent": {"U 5f": 90, "Br 4p": 9, "Tl 6s": 1}, "shares_of_the_lowest_empty_state_percent": {"Pb 6p": 44, "Tl 6p": 24, "U 5f": 13, "Br 4p": 10, "the rest": 9}, "other_spins_edge_below_the_valence_band_top_eV": 1.73, "other_spins_edge_above_the_conduction_band_bottom_eV": 0.05, "top_and_bottom_have_opposite_spins": false}, "structure": {"cell": {"a": 7.733, "c": 13.939}, "sites": [["Tl", "2b", 0, 0, 0], ["Pb", "2c", "1/3", "2/3", 0.25], ["U", "2d", "2/3", "1/3", 0.25], ["Br", "12i", 0.0105, 0.3679, 0.6301]], "relaxed_in": "r²SCAN+U (U = 1 eV on uranium)", "starting_structure": "a calculated one from the Alexandria database"}, "ground_state": {"method": "r²SCAN+U", "program": "dft", "energy_above_hull_meV_per_atom": 29, "magnetic_order": "ferromagnetic", "kind_of_order_is_decided_in_this_method": false}, "notes_on_the_results": {"notes": ["Part of Tl 6p lies far down, among the s bands, which pull its lower mark down to −15.5 eV, and can pull its centre too, which comes out at −5.54 eV, so neither is given as a value.", "Part of Pb 6p lies far down, among the s bands, which pull its lower mark down to −14.6 eV, and can pull its centre too, which comes out at −5.12 eV, so neither is given as a value.", "Part of U 6d lies far down, among the s bands, which pull its lower mark down to −15.6 eV, and can pull its centre too, which comes out at −5.33 eV, so neither is given as a value.", "The remaining notes are on the crystal's structure and ground state.", "The magnetic order is undecided, since the lowest states are too close to rank with confidence. The spins lie 7.7 Å or more apart and hardly couple, so they would be paramagnetic at all but the lowest temperatures.", "The gap depends on the order: in r²SCAN+U and on the same k-points, another state, with opposed spins and no net moment, has a gap that is 0.06 eV wider.", "The electrons with a U may settle in several states, and this is the lowest that a search found in this cell."]}, "run_times": {"this_property": ["r²SCAN+U single point with density of states (18 atoms, 48 k-points, 324-point k-mesh for the density of states, spin-polarised): 37 s on 16 vCPUs (AMD EPYC)."]}}